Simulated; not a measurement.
{"formula": "Ac3Ga2CrO9", "space_group": "P-3m1", "property": "band gap", "method": {"name": "HSE06, without phonons or spin–orbit coupling, but for the values that name the coupling", "program": "dft", "known_error": "In our tests on 44 magnetic insulators of 3d metals, HSE06 missed the measured gap, mostly an edge of absorption, by 0.7 eV on average, and was usually too wide."}, "notes": ["Whether the gap is direct is judged in the zone of the magnetic cell, which is twice as large as the crystal's primitive cell and folds its bands.", "Excitations within a partly filled d shell can absorb light far below this gap.", "That is with the moments along c, and is only an estimate, since a magnet's band edges may be other states in the two methods.", "The remaining notes are on the crystal's structure and ground state.", "r²SCAN+U can choose the wrong magnetic order, or give one to a crystal that really has none."], "structure": {"cell": {"a": 5.577, "c": 6.83}, "sites": [["Ga", "2d", "1/3", "2/3", 0.3338], ["Cr", "1a", 0, 0, 0], ["Ac", "1b", 0, 0, 0.5], ["Ac", "2d", "1/3", "2/3", 0.8342], ["O", "3f", 0.5, 0, 0.5], ["O", "6i", 0.1671, 0.8329, 0.1671]], "relaxed_in": "r²SCAN+U (U = 1 eV on Cr)", "starting_structure": "a calculated one from the Alexandria database"}, "values": {"band_gap_eV": 4.61, "gap_type": "indirect, but nearly direct", "least_direct_gap_eV": 4.63, "band_gap_with_spin_orbit_eV": 4.61, "sizes_of_the_largest_moments_within_atomic_spheres_μB": {"Cr": 2.42}}, "ground_state": {"method": "r²SCAN+U", "program": "dft", "energy_above_hull_meV_per_atom": 2, "band_gap_eV": 3.17, "band_gap_with_spin_orbit_eV": 3.17, "magnetic_order": "antiferromagnetic"}, "notes_on_the_results": {"notes": ["Spin–orbit coupling doesn't change the gap in r²SCAN+U on this structure, and so is taken not to change HSE06's."]}, "run_times": {"this_property": ["HSE06 single point with band energies (30 atoms, 12 k-points, bands at 3 k-points, spin-polarised): 67 s on 32 vCPUs (Intel Xeon)."]}}